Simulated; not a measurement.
{"formula": "WN", "space_group": "Pm-3m", "property": "vacancy", "of": {"defect": "N vacancy", "charge": 0}, "method": {"name": "r²SCAN supercell, relaxed in a fixed cell", "program": "dft", "known_error": "In 25 pure metals the vacancy's energy was 0.3 eV from the measured one on average and up to 1.1 eV off; no alloy or metallic compound was checked, and of magnetic compounds only two oxides, whose O vacancies were 0.3 and 0.9 eV too high."}, "notes": ["It is in a supercell of 72 atoms that repeats every 10.0 Å.", "In the compound the chemical potential of N is at most its element's, and wherever it is lower, the vacancy costs less by as much.", "The values leave out spin–orbit coupling."], "structure": {"cell": {"a": 4.101}, "sites": [["W", "3c", 0, 0.5, 0.5], ["N", "3d", 0.5, 0, 0]], "relaxed_in": "r²SCAN", "starting_structure": "a calculated one from the Open Quantum Materials Database"}, "values": {"formation_energy_with_its_atom_put_in_its_element_eV": 3.13, "the_same_with_no_atom_moved_eV": 3.36, "element_as": "N₂ molecules", "change_of_net_moment_muB": 0.0}, "ground_state": {"method": "r²SCAN", "program": "dft", "energy_above_hull_meV_per_atom": 0, "magnetic_order": "none"}, "notes_on_the_results": {"notes": ["Relaxing moves the nearest atoms: 4 W by 0.09 Å outwards.", "A learned potential (PET-OMat) gave DFT its first guess, and found no other low minimum by pushing the atoms around this vacancy."]}, "run_times": {"this_property": ["The learned potential PET-OMat, relaxations of a supercell with a vacancy (71 atoms, 1 defect position): 28 s on 16 vCPUs (AMD EPYC).", "r²SCAN relaxation in a fixed cell, 2 runs (3×3×3 k-mesh, 5 steps): 42 s (71 atoms) and 44 s (72 atoms) on 16 vCPUs (AMD EPYC).", "r²SCAN single point, 4 runs (71 atoms): from 37 s (3×3×3 k-mesh) to 2.6 min (192 k-points) on 16 vCPUs (AMD EPYC), summing to 5.8 min.", "r²SCAN single point, 2 runs (6 atoms): 9 s (324 k-points) and 32 s (2,304 k-points) on 4 vCPUs (AMD EPYC).", "Together these used 2.1 vCPU-hours.", "Its runs, timed or not, include those on the perfect crystal, but not any shared ones behind its element's energy."]}}